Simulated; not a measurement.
{"formula": "Ba2Ge5Si3O18", "space_group": "P-6", "property": "surface energy and band edges", "of": {"face": "(1 0 -1 2)", "terminations": ["O, with O at 0.18 Å, 2 O at 1.03 Å, half a plane of O at 1.39 Å, half a plane of O at 1.49 Å and GeSi at 1.65 Å beneath it as cut", "half a plane of O, with half a plane of O at 0.15 Å and GeSi at 1.66 Å beneath it as cut"]}, "method": {"name": "r²SCAN on a slab", "program": "dft"}, "notes": ["The cut isn't flat, but goes round some atoms.", "The slab's two sides differ, so its energy and stress are their means, and any pair of numbers is in the order of the terminations.", "The slab is bare and stoichiometric. A learned potential (PET-OMat) chose its cut.", "The remaining notes are on the crystal's structure and ground state.", "The gap in r²SCAN is typically 20 to 30% too narrow, by our tests."], "caution": "Some of these results are doubtful; see the notes after them.", "values": {"mean_surface_energy_J_per_m2": null, "ionisation_energy_eV": null, "electron_affinity_eV": null}, "structure": {"cell": {"a": 6.692, "c": 9.763}, "sites": [["Ba", "2g", 0, 0, 0.2532], ["Ge", "2h", "1/3", "2/3", 0.2579], ["Ge", "3j", 0.4496, 0.0247, 0], ["Si", "3k", 0.457, 0.4153, 0.5], ["O", "3j", 0.3845, 0.2518, 0], ["O", "3k", 0.4105, 0.1481, 0.5], ["O", "6l", 0.0987, 0.6666, 0.3628], ["O", "6l", 0.1152, 0.4237, 0.1487]], "relaxed_in": "r²SCAN", "starting_structure": "a calculated one from the Materials Project", "slab": {"atoms": 140, "thickness_A": 18.7, "surface_cell": {"a": 6.69, "b": 15.16, "gamma": 90.0}}}, "ground_state": {"method": "r²SCAN", "program": "dft", "energy_above_hull_meV_per_atom": 12, "magnetic_order": "none"}, "notes_on_the_results": {"notes": ["As cut, the slab has an electric field inside, from a polar cut or from charge that passes between its sides, and it wasn't relaxed. Another termination of this face needn't have one. Such a field tilts a slab's levels, and makes its energy depend on its thickness. So its figures are unreliable, and none is given as a value.", "The cut breaks 8.9 Ba–O (2.74 to 3.35 Å) and 5.9 Ge–O (1.87 to 1.88 Å) bonds per nm², besides 3.0 Ba–O (3.41 Å) contacts, for the two new faces together."], "on_the_method": {"known_error": "None applies, since it gives no value."}}, "run_times": {"this_property": ["The learned potential PET-OMat, first guess at the structure, which DFT may not use (28 atoms): 12 s on 4 vCPUs (AMD EPYC).", "The learned potential PET-OMat, screening and relaxations of candidate slabs, 6 runs: from 2.2 min to 14 min (both of those: at most 128 atoms, 1 face) on 16 vCPUs, summing to 45 min.", "r²SCAN single point, 21 runs: from 32 s (56 atoms, 30 k-points) to 41 min (168 atoms, 45 k-points, cell with vacuum) on 16 vCPUs (Intel Xeon), summing to 3.3 h.", "r²SCAN single point, 3 runs (28 atoms): from 47 s (45 k-points) to 55 s (30 k-points) on 4 vCPUs (Intel Xeon), summing to 2.5 min.", "r²SCAN single point, 3 runs: from 39 s (28 atoms, 42 k-points) to 4.3 min (28 atoms, 105 k-points) on 4 vCPUs, summing to 5.6 min.", "r²SCAN single point, 3 runs: from 89 s (84 atoms, 15 k-points, cell with vacuum) to 2.3 min (28 atoms, 648 k-points) on 16 vCPUs (AMD EPYC), summing to 5.4 min.", "r²SCAN relaxation in a fixed cell (84 atoms, 6 k-points, cell with vacuum, 9 steps): 67 s on 16 vCPUs (AMD EPYC).", "r²SCAN single point with band energies, 2 runs (28 atoms, bands at 1 k-point): 18 s (18 k-points) and 20 s (3×3×3 k-mesh) on 4 vCPUs (Intel Xeon).", "HSE06 single point with band energies (28 atoms, 18 k-points, bands at 1 k-point): 44 s on 16 vCPUs (AMD EPYC).", "Together these used 67 vCPU-hours.", "These runs were for 8 cuts of its faces together."]}}